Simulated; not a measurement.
{"material": "amorphous La₄₈Al₂₃Si₁₉Hf₁₀ oxide", "family": "amorphous high-κ oxides", "design": {"base": "La", "second": "Si", "second_percent": 19, "third": "Hf", "third_percent": 10, "fourth": "Al", "fourth_percent": 23, "nitrogen": 0}, "nominal_atomic_percent": {"Al": 8.7, "Hf": 3.78, "La": 18.15, "O": 62.19, "Si": 7.18}, "method": "One cell of this glass, which learned potentials quenched from the melt and DFT then relaxed. One cell's values scatter about the glass's. Springs kept the hot anions from pairing. So fast a quench leaves more disorder than a real glass has, and the composition may really crystallise or unmix. VASP then calculated the cells in r²SCAN+rVV10 at one k-point, without spin. A cell counts as relaxed if no force is over 0.15 eV/Å. A learned potential proposes how the ions follow a strain or a field, and directions in which it slides are pinned. That can leave one cell's modulus a fifth too high. The moduli are Voigt's averages, an upper bound. Neighbours are counted within 1.32 times the cation's usual distance to its three nearest anions, and their means are over the cations. The mean bond length averages each kind of bond's median. The formation energy is from the elements' crystals and molecules, whose runs had their own cutoff and k-meshes, with no correction. The electrons' responses are plain r²SCAN's. The spectrum is of independent electrons on a finer mesh, with the empty bands raised by HSE06's shift. Tauc's line is fitted where α is 30,000 to 200,000 per cm, and no gap is given where it ends well below the cells' lowest transitions. The index is at 633 nm, from ε∞ in a finite field, with that spectrum's dispersion.", "check_against_measurements": {"summary": "Against measurements on dense films and bulk glasses of oxides and oxynitrides, this method's mean error, and its root-mean-square error in a change, were: density 1% low and 5% (45 cases); Young's modulus 18% low and 21% (29 cases); index 1% high and 3% (34 cases); dielectric constant κ 3% low and 37% (76 cases); Tauc gap 13% low and 23% (31 cases, and 1 with no value). Over amorphous materials of all sorts, they were 1% high and 2% for 50 bond lengths, and 1% high and 13% for 53 coordination numbers. No formation energy or thermal conductivity was compared.", "properties": {"density": {"bar": "met", "least_change_taken_as_resolved": "12%"}, "Young's modulus": {"bar": "missed, with an error in a change of 21% (23% among films), against a bar of 11% and 64% for predicting no change", "least_change_taken_as_resolved": "26%"}, "refractive index": {"bar": "missed, with an error in a change of 4.1% among films, against a bar of 3.5% and 19% for predicting no change", "least_change_taken_as_resolved": "7%"}, "dielectric constant κ": {"bar": "missed, with an error in a change of 37% (45% among films), against a bar of 15% and 90% for predicting no change", "least_change_taken_as_resolved": "57%"}, "Tauc gap": {"bar": "missed, with an error in a change of 23%, against a bar of 9% and 39% for predicting no change", "least_change_taken_as_resolved": "26%"}, "mean bond length": {"bar": "missed, with an error in a change of 2.7% among films, against a bar of 2% and 22% for predicting no change", "least_change_taken_as_resolved": "4%"}, "mean coordination number": {"bar": "missed, with an error in a change of 13% (15% among films), against a bar of 10% and 69% for predicting no change", "least_change_taken_as_resolved": "17%"}}}, "known_limit": "In the comparison with measurements, five of nine films with much La or Zr had a calculated κ of 1.6 to 1.8 times the measured one, though two of LaLuO₃ had a third too little. So a rise in κ that comes from adding either may not be real.", "atoms_in_the_cell": {"Al": 8, "Hf": 4, "La": 18, "O": 61, "Si": 7}, "density_g_per_cm3": 5.493, "youngs_modulus_gpa": 95.068, "mean_coordination": 5.703, "mean_bond_length_angstrom": 2.215, "formation_energy_ev_per_atom": -3.553, "bulk_modulus_gpa": 84.558, "shear_modulus_gpa": 36.213, "failures": [], "structure_from_the_learned_potential": {"cubic_cell_side_angstrom": 11.177, "positions_angstrom": {"Al": [[4.885, 0.193, 1.174], [10.932, 11.177, 0.668], [0.303, 1.913, 5.833], [10.137, 2.245, 2.811], [9.975, 4.96, 3.865], [4.9, 0.33, 4.774], [1.79, 4.171, 4.745], [5.304, 7.116, 10.298]], "Hf": [[2.44, 1.498, 10.169], [4.642, 10.489, 9.083], [1.698, 7.032, 4.019], [7.179, 0.626, 7.482]], "La": [[7.377, 1.95, 10.814], [6.144, 8.901, 6.295], [4.106, 2.367, 7.231], [0.019, 4.582, 7.951], [6.758, 2.781, 3.549], [6.912, 5.685, 7.87], [2.366, 10.418, 6.156], [8.104, 9.188, 10.268], [2.8, 7.256, 7.636], [2.21, 1.332, 2.84], [0.459, 3.828, 0.483], [10.642, 0.668, 8.771], [6.899, 6.422, 2.205], [7.882, 10.453, 2.624], [4.09, 4.132, 1.559], [9.77, 8.703, 6.17], [10.19, 7.268, 1.482], [2.781, 7.915, 0.62]], "O": [[1.829, 8.122, 5.733], [9.007, 6.312, 3.403], [11.17, 1.466, 1.6], [5.386, 0.335, 6.447], [10.12, 2.53, 6.783], [10.421, 3.98, 2.49], [7.583, 4.306, 9.701], [2.326, 5.028, 8.274], [3.43, 1.249, 4.977], [9.289, 3.166, 0.078], [2.387, 2.526, 0.692], [4.29, 9.843, 4.636], [6.376, 3.873, 1.599], [1.58, 8.17, 9.638], [4.896, 6.639, 0.769], [10.196, 7.952, 10.371], [8.515, 1.637, 2.631], [4.996, 6.774, 6.151], [2.593, 5.243, 10.958], [3.938, 0.21, 10.854], [10.285, 5.079, 9.983], [0.845, 2.619, 9.422], [5.099, 4.216, 6.218], [3.025, 0.548, 8.363], [5.287, 5.224, 3.795], [2.95, 5.533, 5.133], [4.206, 9.915, 1.982], [1.016, 0.119, 10.626], [1.331, 6.637, 2.011], [3.747, 3.237, 9.555], [7.941, 7.53, 6.721], [6.55, 11.117, 0.685], [10.605, 9.456, 8.342], [8.938, 3.736, 4.673], [8.161, 8.466, 1.325], [0.06, 7.02, 7.888], [0.416, 5.353, 4.621], [0.486, 0.395, 6.627], [9.827, 10.243, 4.041], [6.534, 10.0, 8.54], [3.418, 7.806, 3.191], [5.697, 1.259, 8.845], [6.308, 0.489, 3.826], [8.563, 5.732, 0.63], [0.084, 1.983, 4.147], [4.009, 9.268, 7.54], [6.084, 8.507, 3.415], [1.551, 3.152, 6.15], [8.454, 1.213, 8.864], [8.13, 10.365, 6.417], [8.858, 4.677, 7.082], [6.878, 7.227, 9.623], [0.016, 8.16, 3.794], [4.553, 1.659, 2.098], [4.455, 8.67, 10.17], [4.527, 5.858, 9.245], [9.393, 11.067, 11.068], [7.463, 2.382, 6.328], [1.395, 10.451, 3.889], [2.439, 3.641, 3.234], [11.176, 9.766, 1.743]], "Si": [[0.039, 9.762, 3.396], [4.546, 8.976, 3.276], [0.027, 8.12, 9.117], [8.782, 3.309, 6.245], [4.639, 5.45, 5.262], [8.842, 4.635, 10.662], [3.281, 4.795, 9.561]]}}, "structure_relaxed_by_dft": {"cubic_cell_side_angstrom": 11.164, "positions_angstrom": {"Al": [[4.868, 0.173, 1.161], [10.929, 11.162, 0.668], [0.29, 1.892, 5.826], [10.125, 2.252, 2.795], [9.954, 4.957, 3.87], [4.89, 0.347, 4.777], [1.777, 4.156, 4.752], [5.308, 7.12, 10.293]], "Hf": [[2.436, 1.507, 10.149], [4.627, 10.482, 9.067], [1.693, 7.0, 4.017], [7.162, 0.627, 7.469]], "La": [[7.38, 1.945, 10.815], [6.134, 8.903, 6.265], [4.09, 2.385, 7.222], [0.03, 4.567, 7.946], [6.752, 2.778, 3.535], [6.908, 5.685, 7.863], [2.374, 10.412, 6.155], [8.104, 9.199, 10.237], [2.805, 7.234, 7.608], [2.21, 1.347, 2.843], [0.481, 3.853, 0.5], [10.639, 0.669, 8.763], [6.886, 6.427, 2.212], [7.876, 10.453, 2.62], [4.089, 4.124, 1.552], [9.764, 8.692, 6.16], [10.17, 7.267, 1.488], [2.774, 7.909, 0.621]], "O": [[1.822, 8.113, 5.723], [8.994, 6.32, 3.412], [0.005, 1.462, 1.603], [5.354, 0.331, 6.455], [10.099, 2.518, 6.773], [10.413, 3.99, 2.49], [7.586, 4.31, 9.689], [2.355, 4.992, 8.23], [3.428, 1.278, 4.982], [9.293, 3.158, 0.082], [2.389, 2.521, 0.689], [4.273, 9.853, 4.623], [6.356, 3.841, 1.568], [1.592, 8.161, 9.621], [4.896, 6.632, 0.773], [10.19, 7.927, 10.368], [8.5, 1.646, 2.598], [4.993, 6.774, 6.137], [2.584, 5.238, 10.929], [3.917, 0.206, 10.837], [10.294, 5.087, 9.991], [0.852, 2.633, 9.403], [5.116, 4.215, 6.219], [3.011, 0.555, 8.344], [5.288, 5.207, 3.785], [2.95, 5.513, 5.132], [4.182, 9.888, 1.967], [1.008, 0.127, 10.598], [1.316, 6.608, 2.004], [3.772, 3.234, 9.567], [7.924, 7.526, 6.707], [6.532, 11.087, 0.671], [10.574, 9.437, 8.344], [8.91, 3.73, 4.661], [8.139, 8.467, 1.328], [0.064, 6.999, 7.876], [0.402, 5.337, 4.647], [0.467, 0.372, 6.62], [9.818, 10.224, 4.006], [6.518, 9.991, 8.522], [3.403, 7.784, 3.196], [5.693, 1.262, 8.839], [6.303, 0.502, 3.844], [8.548, 5.718, 0.653], [0.07, 1.991, 4.142], [3.995, 9.251, 7.535], [6.069, 8.499, 3.425], [1.545, 3.127, 6.152], [8.446, 1.155, 8.863], [8.11, 10.352, 6.392], [8.849, 4.676, 7.079], [6.884, 7.229, 9.622], [0.034, 8.148, 3.785], [4.542, 1.641, 2.092], [4.463, 8.672, 10.169], [4.528, 5.872, 9.233], [9.367, 11.052, 11.101], [7.435, 2.388, 6.335], [1.406, 10.454, 3.887], [2.419, 3.653, 3.225], [0.046, 9.745, 1.724]], "Si": [[0.059, 9.747, 3.38], [4.524, 8.963, 3.273], [0.032, 8.099, 9.11], [8.762, 3.306, 6.239], [4.637, 5.44, 5.255], [8.845, 4.634, 10.66], [3.294, 4.791, 9.538]]}}, "run_times": ["melt and quench on the learned potential PET-MAD-S 1.6 (with VASP's single points, to correct its pressure), 6 runs (98 to 100 atoms): 6,360 to 8,904 s each on 4 vCPUs (AMD EPYC).", "r²SCAN+rVV10 relaxation in VASP, 6 runs (98 to 100 atoms): 415 to 1,599 s each on 16 vCPUs (AMD EPYC, Intel Xeon).", "r²SCAN response to a field in VASP, 4 runs (98 to 100 atoms): 982 to 1,841 s each on 16 vCPUs (AMD EPYC, Intel Xeon).", "r²SCAN+rVV10 force constants in VASP, 4 runs (98 to 100 atoms): 721 to 1,273 s each on 16 vCPUs (AMD EPYC, Intel Xeon).", "r²SCAN+rVV10 elastic constants in VASP, 6 runs (98 to 100 atoms): 1,137 to 3,450 s each on 16 vCPUs (AMD EPYC, Intel Xeon).", "HSE06 levels in VASP, 4 runs (98 to 100 atoms): 229 to 399 s each on 16 vCPUs (AMD EPYC, Intel Xeon).", "r²SCAN optical spectrum in VASP, 4 runs (98 to 100 atoms): 582 to 848 s each on 16 vCPUs (AMD EPYC, Intel Xeon)."]}